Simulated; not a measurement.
{"formula": "CuSc2SeS3", "space_group": "R-3m", "property": "Bader charges", "method": {"name": "r²SCAN, with Bader's analysis of the density", "program": "our DFT code", "known_error": "In our tests on over 100 crystals, our DFT code's and VASP's mean charges of an element differed by 0.01 e in the median, and by about 0.3 e at most, in perchlorates, where our DFT code's match a calculation with all the electrons."}, "notes": ["A Bader charge is not an oxidation state: in a salt it's usually smaller, and in an alloy it also counts how the atoms share the space.", "Our own script averages the atoms' charges, and gives any maximum of the density on a bond between two like atoms of a non-metal or metalloid to those atoms.", "Electrons between the atoms, as in an electride, count as an atom's unless the density has a maximum there."], "values": {"mean_charges_e": {"Cu": 0.67, "Sc": 1.83, "Se": -0.97, "S": -1.12}, "mean_basin_volumes_Å3": {"Cu": 14.1, "Sc": 10.1, "Se": 30.1, "S": 26.8}}, "structure": {"cell": {"a": 7.403, "c": 18.293}, "sites": [["Cu", "6c", 0, 0, 0.3865], ["Sc", "3a", 0, 0, 0], ["Sc", "9d", 0.5, 0, 0.5], ["Se", "6c", 0, 0, 0.2541], ["S", "18h", 0.1607, 0.8393, 0.0856]], "relaxed_in": "r²SCAN", "starting_structure": "a calculated one from the Alexandria database"}, "ground_state": {"method": "r²SCAN", "program": "our DFT code", "energy_above_hull_meV_per_atom": 86, "magnetic_order": "none"}, "run_times": {"this_property": ["Our DFT code, r²SCAN single point with Bader charges (14 atoms, 7×7×7 k-mesh): 47 s on 4 vCPUs (Intel Xeon)."]}}